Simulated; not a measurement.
{"series": "XPS shifts: pairs of H in oxygen vacancies in amorphous InGaZnO₄", "what_changes": "the rate at which its melt was cooled, of whose effect the cells' later ageing undoes a part", "about": "These values are gathered from the members' own records, and the series may have further members that aren't given here. A pair of members is compared in the methods that have both. The methods disagree on it if two put it in opposite orders, each by more than any stated margin, and it's otherwise too close to tell if one is within that margin. Signs are counted likewise. A percentage is null where the mean size is within the margin. Agreement between methods doesn't show that they're right.", "quantities": [{"quantity": "the mean over a film of the Ga 2p shift of the nearest metal to an H on metal at charge +2, with the hole, in eV", "methods_and_checks": ["Plane-wave PAW DFT in VASP 6.6.1, with the potentials In_d, Ga_d_GW, Zn, O and H, at 450 eV, in a periodic amorphous cell of about 72 metal atoms, made self-consistent at the one k-point (¼, ¼, ¼). Each run begins with a rough one in PBEsol, which in a charged cell gives a BRMIX warning, as it starts from neutral atoms. Every run is a single point at a structure that r²SCAN relaxed in our DFT code, in a cell that a learned potential had quenched. A defect's structure is a minimum from a search about one site. It needn't be the lowest there, nor its charge the stable one. The cell has one defect for about 100 O, and a uniform background cancels any charge. Its O are matched to the perfect film's by the least movement, which also names any vacant site, and a distance from the defect is from the nearest of that site and its H. r²SCAN and LAK are meta-GGAs, and HSE06 is a screened hybrid. A shift is a core electron's binding energy, as XPS sees it, less its element's mean in the perfect cell. An initial-state shift has no hole, and is that of the depth of r²SCAN's 1s level, for the metals too. A shift with the hole comes from the cost in total energy of taking an electron from one atom's O 1s, In 3d, Ga 2p or Zn 2p shell and out of the cell, while the valence electrons relax, without spin, and the atoms and the other core electrons are held. That cost less the 1s level's depth is set against its mean over eight O, or two atoms of that metal, drawn at random from the perfect cell, and the difference is added to the initial-state shift. A defect's cell is aligned with the perfect one on the levels of the half of the atoms that lie furthest from the defect. The atoms described are any hydroxyl's O, the nearest metal to any H on metal and, where electrons are trapped, the nearby metal or pair of metals whose spheres gain most s electrons in r²SCAN. Beside an H, those must also match the metals that hold the electrons in our DFT code. If that leaves no O or no metal, the most changed one is added, which is that within 4 Å whose 1s level the defect moves most, up or down. In, Ga and Zn count as bonded to O within 2.65, 2.35 and 2.5 Å, and to H within 2.45, 2.2 and 2.25, and H to O within 1.3. An initial-state shift can have the wrong sign beside a defect: in our first 450 or so defects, r²SCAN's hole added 0.4 to 1.0 eV at a hydroxyl, and took 0.3 to 1.0 eV from a metal with trapped electrons, 0.2 ± 0.1 from a hydride's metal and 0.1 ± 0.2 from an O beside a vacancy. Beside a charged defect that was alone, with no free carriers, the shifts would be roughly 0.2 eV higher for each positive charge and lower for each negative one, which can be 100% of them, and that isn't added. The few drawn atoms leave the zero of the shifts with a hole unsure by about 0.04 eV, or 8% of a shift of 0.5 eV. In five defects' cells, a cutoff of 600 eV or four k-points moved r²SCAN's shifts by at most 0.01 eV, or 2% of their mean size. Between gases, such shifts were within about 5% of those of PySCF with all electrons, though each metal had only two or three gases. No larger cell was tried, and no second code has repeated a film. Against hydroxyls' measured O 1s shifts in eight crystalline hydroxides and oxyhydroxides, r²SCAN's were 14% (0.16 eV) off on average, mostly too small, which passes our bar of 25%. LAK's and HSE06's were 12% off. In amorphous InGaZnO₄, ZnGa₂O₄ and ZnAl₂O₄, seven separations of O 1s from a metal's line, less the same in that metal's own oxide, were 92% (0.23 eV) off in r²SCAN, which misses that bar, though the sources themselves scatter by 0.1 to 0.3 eV. The shifts of metal–metal bonds in GaSe and InSe had the right sign and were 33% too small, but are too few for a test. No shift at a vacancy or a hydride was checked. Sites with no such form, which can be most of them, give no value. Two sites that lead to one form count once, and a quantity is over those that have it in all its methods. The methods share their atoms, so they can agree on a difference that is only the sample's scatter."], "members": [{"member": "cooled at 3 K/ps", "note": "Over 5 values, with a standard error of about 0.09. In 2, the form leaves a lasting rearrangement of the film.", "r²SCAN": 0.22, "LAK": 0.22, "HSE06": 0.24}, {"member": "cooled at 10 K/ps", "note": "Over 6 values, with a standard error of about 0.09. In 1, the form leaves a lasting rearrangement of the film.", "r²SCAN": 0.35, "LAK": 0.36, "HSE06": 0.36}, {"member": "cooled at 270 K/ps", "note": "Over 5 values, with a standard error of about 0.08. In 1, the form leaves a lasting rearrangement of the film.", "r²SCAN": 0.41, "LAK": 0.42, "HSE06": 0.42}], "agreement": {"margin": 0.13, "all methods": {"on_each_member's_sign": {"agree": 3, "disagree": 0}, "on_each_pair's_order": {"agree": 1, "disagree": 0, "too_close_to_tell": 2}}, "LAK against r²SCAN": {"on_each_member's_sign": {"agree": 3, "disagree": 0}, "on_each_pair's_order": {"agree": 1, "disagree": 0, "too_close_to_tell": 2}, "mean_difference": 0.00667, "mean_absolute_difference_as_percent_of_the_mean_size": 2.0, "mean_absolute_difference_in_changes_between_members_as_percent_of_their_mean_size": null}, "HSE06 against r²SCAN": {"on_each_member's_sign": {"agree": 3, "disagree": 0}, "on_each_pair's_order": {"agree": 1, "disagree": 0, "too_close_to_tell": 2}, "mean_difference": 0.0133, "mean_absolute_difference_as_percent_of_the_mean_size": 4.1, "mean_absolute_difference_in_changes_between_members_as_percent_of_their_mean_size": null}}}, {"quantity": "the mean over a film of the Ga 2p shift of the nearest metal to an H on metal at charge 0, with the hole, in eV", "methods_and_checks": ["Plane-wave PAW DFT in VASP 6.6.1, with the potentials In_d, Ga_d_GW, Zn, O and H, at 450 eV, in a periodic amorphous cell of about 72 metal atoms, made self-consistent at the one k-point (¼, ¼, ¼). Each run begins with a rough one in PBEsol, which in a charged cell gives a BRMIX warning, as it starts from neutral atoms. Every run is a single point at a structure that r²SCAN relaxed in our DFT code, in a cell that a learned potential had quenched. A defect's structure is a minimum from a search about one site. It needn't be the lowest there, nor its charge the stable one. The cell has one defect for about 100 O, and a uniform background cancels any charge. Its O are matched to the perfect film's by the least movement, which also names any vacant site, and a distance from the defect is from the nearest of that site and its H. r²SCAN and LAK are meta-GGAs, and HSE06 is a screened hybrid. A shift is a core electron's binding energy, as XPS sees it, less its element's mean in the perfect cell. An initial-state shift has no hole, and is that of the depth of r²SCAN's 1s level, for the metals too. A shift with the hole comes from the cost in total energy of taking an electron from one atom's O 1s, In 3d, Ga 2p or Zn 2p shell and out of the cell, while the valence electrons relax, without spin, and the atoms and the other core electrons are held. That cost less the 1s level's depth is set against its mean over eight O, or two atoms of that metal, drawn at random from the perfect cell, and the difference is added to the initial-state shift. A defect's cell is aligned with the perfect one on the levels of the half of the atoms that lie furthest from the defect. The atoms described are any hydroxyl's O, the nearest metal to any H on metal and, where electrons are trapped, the nearby metal or pair of metals whose spheres gain most s electrons in r²SCAN. Beside an H, those must also match the metals that hold the electrons in our DFT code. If that leaves no O or no metal, the most changed one is added, which is that within 4 Å whose 1s level the defect moves most, up or down. In, Ga and Zn count as bonded to O within 2.65, 2.35 and 2.5 Å, and to H within 2.45, 2.2 and 2.25, and H to O within 1.3. An initial-state shift can have the wrong sign beside a defect: in our first 450 or so defects, r²SCAN's hole added 0.4 to 1.0 eV at a hydroxyl, and took 0.3 to 1.0 eV from a metal with trapped electrons, 0.2 ± 0.1 from a hydride's metal and 0.1 ± 0.2 from an O beside a vacancy. Beside a charged defect that was alone, with no free carriers, the shifts would be roughly 0.2 eV higher for each positive charge and lower for each negative one, which can be 100% of them, and that isn't added. The few drawn atoms leave the zero of the shifts with a hole unsure by about 0.04 eV, or 8% of a shift of 0.5 eV. In five defects' cells, a cutoff of 600 eV or four k-points moved r²SCAN's shifts by at most 0.01 eV, or 2% of their mean size. Between gases, such shifts were within about 5% of those of PySCF with all electrons, though each metal had only two or three gases. No larger cell was tried, and no second code has repeated a film. Against hydroxyls' measured O 1s shifts in eight crystalline hydroxides and oxyhydroxides, r²SCAN's were 14% (0.16 eV) off on average, mostly too small, which passes our bar of 25%. LAK's and HSE06's were 12% off. In amorphous InGaZnO₄, ZnGa₂O₄ and ZnAl₂O₄, seven separations of O 1s from a metal's line, less the same in that metal's own oxide, were 92% (0.23 eV) off in r²SCAN, which misses that bar, though the sources themselves scatter by 0.1 to 0.3 eV. The shifts of metal–metal bonds in GaSe and InSe had the right sign and were 33% too small, but are too few for a test. No shift at a vacancy or a hydride was checked. Sites with no such form, which can be most of them, give no value. Two sites that lead to one form count once, and a quantity is over those that have it in all its methods. The methods share their atoms, so they can agree on a difference that is only the sample's scatter."], "members": [{"member": "cooled at 3 K/ps", "note": "Over 5 values, with a standard error of about 0.07. In 1, the form leaves a lasting rearrangement of the film.", "r²SCAN": -0.02, "LAK": -0.02, "HSE06": -0.01}, {"member": "cooled at 10 K/ps", "note": "Over 7 values, with a standard error of about 0.08. In 3, the form leaves a lasting rearrangement of the film.", "r²SCAN": 0.08, "LAK": 0.08, "HSE06": 0.08}, {"member": "cooled at 270 K/ps", "note": "Over 8 values, with a standard error of about 0.05. In 4, the form leaves a lasting rearrangement of the film.", "r²SCAN": 0.1, "LAK": 0.1, "HSE06": 0.1}], "agreement": {"margin": 0.12, "all methods": {"on_each_member's_sign": {"agree": 0, "disagree": 0, "too_close_to_tell": 3}, "on_each_pair's_order": {"agree": 0, "disagree": 0, "too_close_to_tell": 3}}, "LAK against r²SCAN": {"on_each_member's_sign": {"agree": 0, "disagree": 0, "too_close_to_tell": 3}, "on_each_pair's_order": {"agree": 0, "disagree": 0, "too_close_to_tell": 3}, "mean_difference": 0.0, "mean_absolute_difference_as_percent_of_the_mean_size": null, "mean_absolute_difference_in_changes_between_members_as_percent_of_their_mean_size": null}, "HSE06 against r²SCAN": {"on_each_member's_sign": {"agree": 0, "disagree": 0, "too_close_to_tell": 3}, "on_each_pair's_order": {"agree": 0, "disagree": 0, "too_close_to_tell": 3}, "mean_difference": 0.00333, "mean_absolute_difference_as_percent_of_the_mean_size": null, "mean_absolute_difference_in_changes_between_members_as_percent_of_their_mean_size": null}}}, {"quantity": "the mean over a film of the In 3d shift of the nearest metal to an H on metal at charge 0, with the hole, in eV", "methods_and_checks": ["Plane-wave PAW DFT in VASP 6.6.1, with the potentials In_d, Ga_d_GW, Zn, O and H, at 450 eV, in a periodic amorphous cell of about 72 metal atoms, made self-consistent at the one k-point (¼, ¼, ¼). Each run begins with a rough one in PBEsol, which in a charged cell gives a BRMIX warning, as it starts from neutral atoms. Every run is a single point at a structure that r²SCAN relaxed in our DFT code, in a cell that a learned potential had quenched. A defect's structure is a minimum from a search about one site. It needn't be the lowest there, nor its charge the stable one. The cell has one defect for about 100 O, and a uniform background cancels any charge. Its O are matched to the perfect film's by the least movement, which also names any vacant site, and a distance from the defect is from the nearest of that site and its H. r²SCAN and LAK are meta-GGAs, and HSE06 is a screened hybrid. A shift is a core electron's binding energy, as XPS sees it, less its element's mean in the perfect cell. An initial-state shift has no hole, and is that of the depth of r²SCAN's 1s level, for the metals too. A shift with the hole comes from the cost in total energy of taking an electron from one atom's O 1s, In 3d, Ga 2p or Zn 2p shell and out of the cell, while the valence electrons relax, without spin, and the atoms and the other core electrons are held. That cost less the 1s level's depth is set against its mean over eight O, or two atoms of that metal, drawn at random from the perfect cell, and the difference is added to the initial-state shift. A defect's cell is aligned with the perfect one on the levels of the half of the atoms that lie furthest from the defect. The atoms described are any hydroxyl's O, the nearest metal to any H on metal and, where electrons are trapped, the nearby metal or pair of metals whose spheres gain most s electrons in r²SCAN. Beside an H, those must also match the metals that hold the electrons in our DFT code. If that leaves no O or no metal, the most changed one is added, which is that within 4 Å whose 1s level the defect moves most, up or down. In, Ga and Zn count as bonded to O within 2.65, 2.35 and 2.5 Å, and to H within 2.45, 2.2 and 2.25, and H to O within 1.3. An initial-state shift can have the wrong sign beside a defect: in our first 450 or so defects, r²SCAN's hole added 0.4 to 1.0 eV at a hydroxyl, and took 0.3 to 1.0 eV from a metal with trapped electrons, 0.2 ± 0.1 from a hydride's metal and 0.1 ± 0.2 from an O beside a vacancy. Beside a charged defect that was alone, with no free carriers, the shifts would be roughly 0.2 eV higher for each positive charge and lower for each negative one, which can be 100% of them, and that isn't added. The few drawn atoms leave the zero of the shifts with a hole unsure by about 0.04 eV, or 8% of a shift of 0.5 eV. In five defects' cells, a cutoff of 600 eV or four k-points moved r²SCAN's shifts by at most 0.01 eV, or 2% of their mean size. Between gases, such shifts were within about 5% of those of PySCF with all electrons, though each metal had only two or three gases. No larger cell was tried, and no second code has repeated a film. Against hydroxyls' measured O 1s shifts in eight crystalline hydroxides and oxyhydroxides, r²SCAN's were 14% (0.16 eV) off on average, mostly too small, which passes our bar of 25%. LAK's and HSE06's were 12% off. In amorphous InGaZnO₄, ZnGa₂O₄ and ZnAl₂O₄, seven separations of O 1s from a metal's line, less the same in that metal's own oxide, were 92% (0.23 eV) off in r²SCAN, which misses that bar, though the sources themselves scatter by 0.1 to 0.3 eV. The shifts of metal–metal bonds in GaSe and InSe had the right sign and were 33% too small, but are too few for a test. No shift at a vacancy or a hydride was checked. Sites with no such form, which can be most of them, give no value. Two sites that lead to one form count once, and a quantity is over those that have it in all its methods. The methods share their atoms, so they can agree on a difference that is only the sample's scatter."], "members": [{"member": "cooled at 3 K/ps", "note": "Over 7 values, with a standard error of about 0.12. In 1, the form leaves a lasting rearrangement of the film.", "r²SCAN": 0.05, "LAK": 0.05, "HSE06": 0.05}, {"member": "cooled at 10 K/ps", "note": "Over 8 values, with a standard error of about 0.06. In 4, the form leaves a lasting rearrangement of the film.", "r²SCAN": 0.04, "LAK": 0.04, "HSE06": 0.02}], "agreement": {"margin": 0.17, "all methods": {"on_each_member's_sign": {"agree": 0, "disagree": 0, "too_close_to_tell": 2}, "on_each_pair's_order": {"agree": 0, "disagree": 0, "too_close_to_tell": 1}}, "LAK against r²SCAN": {"on_each_member's_sign": {"agree": 0, "disagree": 0, "too_close_to_tell": 2}, "on_each_pair's_order": {"agree": 0, "disagree": 0, "too_close_to_tell": 1}, "mean_difference": 0.0, "mean_absolute_difference_as_percent_of_the_mean_size": null, "mean_absolute_difference_in_changes_between_members_as_percent_of_their_mean_size": null}, "HSE06 against r²SCAN": {"on_each_member's_sign": {"agree": 0, "disagree": 0, "too_close_to_tell": 2}, "on_each_pair's_order": {"agree": 0, "disagree": 0, "too_close_to_tell": 1}, "mean_difference": -0.01, "mean_absolute_difference_as_percent_of_the_mean_size": null, "mean_absolute_difference_in_changes_between_members_as_percent_of_their_mean_size": null}}}, {"quantity": "the mean over a film of the O 1s shift of a hydroxyl's O at charge +2, with the hole, in eV", "methods_and_checks": ["Plane-wave PAW DFT in VASP 6.6.1, with the potentials In_d, Ga_d_GW, Zn, O and H, at 450 eV, in a periodic amorphous cell of about 72 metal atoms, made self-consistent at the one k-point (¼, ¼, ¼). Each run begins with a rough one in PBEsol, which in a charged cell gives a BRMIX warning, as it starts from neutral atoms. Every run is a single point at a structure that r²SCAN relaxed in our DFT code, in a cell that a learned potential had quenched. A defect's structure is a minimum from a search about one site. It needn't be the lowest there, nor its charge the stable one. The cell has one defect for about 100 O, and a uniform background cancels any charge. Its O are matched to the perfect film's by the least movement, which also names any vacant site, and a distance from the defect is from the nearest of that site and its H. r²SCAN and LAK are meta-GGAs, and HSE06 is a screened hybrid. A shift is a core electron's binding energy, as XPS sees it, less its element's mean in the perfect cell. An initial-state shift has no hole, and is that of the depth of r²SCAN's 1s level, for the metals too. A shift with the hole comes from the cost in total energy of taking an electron from one atom's O 1s, In 3d, Ga 2p or Zn 2p shell and out of the cell, while the valence electrons relax, without spin, and the atoms and the other core electrons are held. That cost less the 1s level's depth is set against its mean over eight O, or two atoms of that metal, drawn at random from the perfect cell, and the difference is added to the initial-state shift. A defect's cell is aligned with the perfect one on the levels of the half of the atoms that lie furthest from the defect. The atoms described are any hydroxyl's O, the nearest metal to any H on metal and, where electrons are trapped, the nearby metal or pair of metals whose spheres gain most s electrons in r²SCAN. Beside an H, those must also match the metals that hold the electrons in our DFT code. If that leaves no O or no metal, the most changed one is added, which is that within 4 Å whose 1s level the defect moves most, up or down. In, Ga and Zn count as bonded to O within 2.65, 2.35 and 2.5 Å, and to H within 2.45, 2.2 and 2.25, and H to O within 1.3. An initial-state shift can have the wrong sign beside a defect: in our first 450 or so defects, r²SCAN's hole added 0.4 to 1.0 eV at a hydroxyl, and took 0.3 to 1.0 eV from a metal with trapped electrons, 0.2 ± 0.1 from a hydride's metal and 0.1 ± 0.2 from an O beside a vacancy. Beside a charged defect that was alone, with no free carriers, the shifts would be roughly 0.2 eV higher for each positive charge and lower for each negative one, which can be 100% of them, and that isn't added. The few drawn atoms leave the zero of the shifts with a hole unsure by about 0.04 eV, or 8% of a shift of 0.5 eV. In five defects' cells, a cutoff of 600 eV or four k-points moved r²SCAN's shifts by at most 0.01 eV, or 2% of their mean size. Between gases, such shifts were within about 5% of those of PySCF with all electrons, though each metal had only two or three gases. No larger cell was tried, and no second code has repeated a film. Against hydroxyls' measured O 1s shifts in eight crystalline hydroxides and oxyhydroxides, r²SCAN's were 14% (0.16 eV) off on average, mostly too small, which passes our bar of 25%. LAK's and HSE06's were 12% off. In amorphous InGaZnO₄, ZnGa₂O₄ and ZnAl₂O₄, seven separations of O 1s from a metal's line, less the same in that metal's own oxide, were 92% (0.23 eV) off in r²SCAN, which misses that bar, though the sources themselves scatter by 0.1 to 0.3 eV. The shifts of metal–metal bonds in GaSe and InSe had the right sign and were 33% too small, but are too few for a test. No shift at a vacancy or a hydride was checked. Sites with no such form, which can be most of them, give no value. Two sites that lead to one form count once, and a quantity is over those that have it in all its methods. The methods share their atoms, so they can agree on a difference that is only the sample's scatter."], "members": [{"member": "cooled at 3 K/ps", "note": "Over 8 values, with a standard error of about 0.16. In 2, the form leaves a lasting rearrangement of the film.", "r²SCAN": 1.4, "LAK": 1.53, "HSE06": 1.42}, {"member": "cooled at 10 K/ps", "note": "Over 15 values, with a standard error of about 0.12. In 2, the form leaves a lasting rearrangement of the film. In 1, the form relaxes to another structure in HSE06.", "r²SCAN": 1.43, "LAK": 1.55, "HSE06": 1.44}, {"member": "cooled at 270 K/ps", "note": "Over 8 values, with a standard error of about 0.14. In 2, the form leaves a lasting rearrangement of the film.", "r²SCAN": 1.53, "LAK": 1.66, "HSE06": 1.55}], "agreement": {"margin": 0.23, "all methods": {"on_each_member's_sign": {"agree": 3, "disagree": 0}, "on_each_pair's_order": {"agree": 0, "disagree": 0, "too_close_to_tell": 3}}, "LAK against r²SCAN": {"on_each_member's_sign": {"agree": 3, "disagree": 0}, "on_each_pair's_order": {"agree": 0, "disagree": 0, "too_close_to_tell": 3}, "mean_difference": 0.127, "mean_absolute_difference_as_percent_of_the_mean_size": 8.7, "mean_absolute_difference_in_changes_between_members_as_percent_of_their_mean_size": null}, "HSE06 against r²SCAN": {"on_each_member's_sign": {"agree": 3, "disagree": 0}, "on_each_pair's_order": {"agree": 0, "disagree": 0, "too_close_to_tell": 3}, "mean_difference": 0.0167, "mean_absolute_difference_as_percent_of_the_mean_size": 1.1, "mean_absolute_difference_in_changes_between_members_as_percent_of_their_mean_size": null}}}, {"quantity": "the mean over a film of the O 1s shift of the most changed O within 4 Å at charge 0, with the hole, in eV", "methods_and_checks": ["Plane-wave PAW DFT in VASP 6.6.1, with the potentials In_d, Ga_d_GW, Zn, O and H, at 450 eV, in a periodic amorphous cell of about 72 metal atoms, made self-consistent at the one k-point (¼, ¼, ¼). Each run begins with a rough one in PBEsol, which in a charged cell gives a BRMIX warning, as it starts from neutral atoms. Every run is a single point at a structure that r²SCAN relaxed in our DFT code, in a cell that a learned potential had quenched. A defect's structure is a minimum from a search about one site. It needn't be the lowest there, nor its charge the stable one. The cell has one defect for about 100 O, and a uniform background cancels any charge. Its O are matched to the perfect film's by the least movement, which also names any vacant site, and a distance from the defect is from the nearest of that site and its H. r²SCAN and LAK are meta-GGAs, and HSE06 is a screened hybrid. A shift is a core electron's binding energy, as XPS sees it, less its element's mean in the perfect cell. An initial-state shift has no hole, and is that of the depth of r²SCAN's 1s level, for the metals too. A shift with the hole comes from the cost in total energy of taking an electron from one atom's O 1s, In 3d, Ga 2p or Zn 2p shell and out of the cell, while the valence electrons relax, without spin, and the atoms and the other core electrons are held. That cost less the 1s level's depth is set against its mean over eight O, or two atoms of that metal, drawn at random from the perfect cell, and the difference is added to the initial-state shift. A defect's cell is aligned with the perfect one on the levels of the half of the atoms that lie furthest from the defect. The atoms described are any hydroxyl's O, the nearest metal to any H on metal and, where electrons are trapped, the nearby metal or pair of metals whose spheres gain most s electrons in r²SCAN. Beside an H, those must also match the metals that hold the electrons in our DFT code. If that leaves no O or no metal, the most changed one is added, which is that within 4 Å whose 1s level the defect moves most, up or down. In, Ga and Zn count as bonded to O within 2.65, 2.35 and 2.5 Å, and to H within 2.45, 2.2 and 2.25, and H to O within 1.3. An initial-state shift can have the wrong sign beside a defect: in our first 450 or so defects, r²SCAN's hole added 0.4 to 1.0 eV at a hydroxyl, and took 0.3 to 1.0 eV from a metal with trapped electrons, 0.2 ± 0.1 from a hydride's metal and 0.1 ± 0.2 from an O beside a vacancy. Beside a charged defect that was alone, with no free carriers, the shifts would be roughly 0.2 eV higher for each positive charge and lower for each negative one, which can be 100% of them, and that isn't added. The few drawn atoms leave the zero of the shifts with a hole unsure by about 0.04 eV, or 8% of a shift of 0.5 eV. In five defects' cells, a cutoff of 600 eV or four k-points moved r²SCAN's shifts by at most 0.01 eV, or 2% of their mean size. Between gases, such shifts were within about 5% of those of PySCF with all electrons, though each metal had only two or three gases. No larger cell was tried, and no second code has repeated a film. Against hydroxyls' measured O 1s shifts in eight crystalline hydroxides and oxyhydroxides, r²SCAN's were 14% (0.16 eV) off on average, mostly too small, which passes our bar of 25%. LAK's and HSE06's were 12% off. In amorphous InGaZnO₄, ZnGa₂O₄ and ZnAl₂O₄, seven separations of O 1s from a metal's line, less the same in that metal's own oxide, were 92% (0.23 eV) off in r²SCAN, which misses that bar, though the sources themselves scatter by 0.1 to 0.3 eV. The shifts of metal–metal bonds in GaSe and InSe had the right sign and were 33% too small, but are too few for a test. No shift at a vacancy or a hydride was checked. Sites with no such form, which can be most of them, give no value. Two sites that lead to one form count once, and a quantity is over those that have it in all its methods. The methods share their atoms, so they can agree on a difference that is only the sample's scatter."], "members": [{"member": "cooled at 3 K/ps", "note": "Over 8 values, with a standard error of about 0.13. In 1, the form leaves a lasting rearrangement of the film.", "r²SCAN": -0.17, "LAK": -0.16, "HSE06": -0.16}, {"member": "cooled at 10 K/ps", "note": "Over 15 values, with a standard error of about 0.15. In 6, the form leaves a lasting rearrangement of the film. In 1, the form relaxes to another structure in HSE06.", "r²SCAN": -0.14, "LAK": -0.14, "HSE06": -0.15}, {"member": "cooled at 270 K/ps", "note": "Over 8 values, with a standard error of about 0.17. In 4, the form leaves a lasting rearrangement of the film.", "r²SCAN": 0.18, "LAK": 0.18, "HSE06": 0.18}], "agreement": {"margin": 0.24, "all methods": {"on_each_member's_sign": {"agree": 0, "disagree": 0, "too_close_to_tell": 3}, "on_each_pair's_order": {"agree": 2, "disagree": 0, "too_close_to_tell": 1}}, "LAK against r²SCAN": {"on_each_member's_sign": {"agree": 0, "disagree": 0, "too_close_to_tell": 3}, "on_each_pair's_order": {"agree": 2, "disagree": 0, "too_close_to_tell": 1}, "mean_difference": 0.00333, "mean_absolute_difference_as_percent_of_the_mean_size": null, "mean_absolute_difference_in_changes_between_members_as_percent_of_their_mean_size": null}, "HSE06 against r²SCAN": {"on_each_member's_sign": {"agree": 0, "disagree": 0, "too_close_to_tell": 3}, "on_each_pair's_order": {"agree": 2, "disagree": 0, "too_close_to_tell": 1}, "mean_difference": 0.0, "mean_absolute_difference_as_percent_of_the_mean_size": null, "mean_absolute_difference_in_changes_between_members_as_percent_of_their_mean_size": null}}}, {"quantity": "the mean over a film of the Zn 2p shift of the nearest metal to an H on metal at charge 0, with the hole, in eV", "methods_and_checks": ["Plane-wave PAW DFT in VASP 6.6.1, with the potentials In_d, Ga_d_GW, Zn, O and H, at 450 eV, in a periodic amorphous cell of about 72 metal atoms, made self-consistent at the one k-point (¼, ¼, ¼). Each run begins with a rough one in PBEsol, which in a charged cell gives a BRMIX warning, as it starts from neutral atoms. Every run is a single point at a structure that r²SCAN relaxed in our DFT code, in a cell that a learned potential had quenched. A defect's structure is a minimum from a search about one site. It needn't be the lowest there, nor its charge the stable one. The cell has one defect for about 100 O, and a uniform background cancels any charge. Its O are matched to the perfect film's by the least movement, which also names any vacant site, and a distance from the defect is from the nearest of that site and its H. r²SCAN and LAK are meta-GGAs, and HSE06 is a screened hybrid. A shift is a core electron's binding energy, as XPS sees it, less its element's mean in the perfect cell. An initial-state shift has no hole, and is that of the depth of r²SCAN's 1s level, for the metals too. A shift with the hole comes from the cost in total energy of taking an electron from one atom's O 1s, In 3d, Ga 2p or Zn 2p shell and out of the cell, while the valence electrons relax, without spin, and the atoms and the other core electrons are held. That cost less the 1s level's depth is set against its mean over eight O, or two atoms of that metal, drawn at random from the perfect cell, and the difference is added to the initial-state shift. A defect's cell is aligned with the perfect one on the levels of the half of the atoms that lie furthest from the defect. The atoms described are any hydroxyl's O, the nearest metal to any H on metal and, where electrons are trapped, the nearby metal or pair of metals whose spheres gain most s electrons in r²SCAN. Beside an H, those must also match the metals that hold the electrons in our DFT code. If that leaves no O or no metal, the most changed one is added, which is that within 4 Å whose 1s level the defect moves most, up or down. In, Ga and Zn count as bonded to O within 2.65, 2.35 and 2.5 Å, and to H within 2.45, 2.2 and 2.25, and H to O within 1.3. An initial-state shift can have the wrong sign beside a defect: in our first 450 or so defects, r²SCAN's hole added 0.4 to 1.0 eV at a hydroxyl, and took 0.3 to 1.0 eV from a metal with trapped electrons, 0.2 ± 0.1 from a hydride's metal and 0.1 ± 0.2 from an O beside a vacancy. Beside a charged defect that was alone, with no free carriers, the shifts would be roughly 0.2 eV higher for each positive charge and lower for each negative one, which can be 100% of them, and that isn't added. The few drawn atoms leave the zero of the shifts with a hole unsure by about 0.04 eV, or 8% of a shift of 0.5 eV. In five defects' cells, a cutoff of 600 eV or four k-points moved r²SCAN's shifts by at most 0.01 eV, or 2% of their mean size. Between gases, such shifts were within about 5% of those of PySCF with all electrons, though each metal had only two or three gases. No larger cell was tried, and no second code has repeated a film. Against hydroxyls' measured O 1s shifts in eight crystalline hydroxides and oxyhydroxides, r²SCAN's were 14% (0.16 eV) off on average, mostly too small, which passes our bar of 25%. LAK's and HSE06's were 12% off. In amorphous InGaZnO₄, ZnGa₂O₄ and ZnAl₂O₄, seven separations of O 1s from a metal's line, less the same in that metal's own oxide, were 92% (0.23 eV) off in r²SCAN, which misses that bar, though the sources themselves scatter by 0.1 to 0.3 eV. The shifts of metal–metal bonds in GaSe and InSe had the right sign and were 33% too small, but are too few for a test. No shift at a vacancy or a hydride was checked. Sites with no such form, which can be most of them, give no value. Two sites that lead to one form count once, and a quantity is over those that have it in all its methods. The methods share their atoms, so they can agree on a difference that is only the sample's scatter."], "members": [{"member": "cooled at 3 K/ps", "note": "Over 4 values, with a standard error of about 0.07.", "r²SCAN": 0.1, "LAK": 0.07, "HSE06": 0.06}, {"member": "cooled at 10 K/ps", "note": "Over 14 values, with a standard error of about 0.08. In 5, the form leaves a lasting rearrangement of the film. In 2, the form relaxes to another structure in HSE06.", "r²SCAN": 0.16, "LAK": 0.14, "HSE06": 0.15}, {"member": "cooled at 270 K/ps", "note": "Over 5 values, with a standard error of about 0.04. In 2, the form leaves a lasting rearrangement of the film.", "r²SCAN": 0.15, "LAK": 0.13, "HSE06": 0.13}], "agreement": {"margin": 0.12, "all methods": {"on_each_member's_sign": {"agree": 2, "disagree": 0, "too_close_to_tell": 1}, "on_each_pair's_order": {"agree": 0, "disagree": 0, "too_close_to_tell": 3}}, "LAK against r²SCAN": {"on_each_member's_sign": {"agree": 2, "disagree": 0, "too_close_to_tell": 1}, "on_each_pair's_order": {"agree": 0, "disagree": 0, "too_close_to_tell": 3}, "mean_difference": -0.0233, "mean_absolute_difference_as_percent_of_the_mean_size": 17.1, "mean_absolute_difference_in_changes_between_members_as_percent_of_their_mean_size": null}, "HSE06 against r²SCAN": {"on_each_member's_sign": {"agree": 2, "disagree": 0, "too_close_to_tell": 1}, "on_each_pair's_order": {"agree": 0, "disagree": 0, "too_close_to_tell": 3}, "mean_difference": -0.0233, "mean_absolute_difference_as_percent_of_the_mean_size": 17.1, "mean_absolute_difference_in_changes_between_members_as_percent_of_their_mean_size": null}}}, {"quantity": "the mean over a film of the change from the perfect film in the mean initial-state shift of the O other than a hydroxyl's within 4 Å of the defect at charge +2, in eV", "methods_and_checks": ["Plane-wave PAW DFT in VASP 6.6.1, with the potentials In_d, Ga_d_GW, Zn, O and H, at 450 eV, in a periodic amorphous cell of about 72 metal atoms, made self-consistent at the one k-point (¼, ¼, ¼). Each run begins with a rough one in PBEsol, which in a charged cell gives a BRMIX warning, as it starts from neutral atoms. Every run is a single point at a structure that r²SCAN relaxed in our DFT code, in a cell that a learned potential had quenched. A defect's structure is a minimum from a search about one site. It needn't be the lowest there, nor its charge the stable one. The cell has one defect for about 100 O, and a uniform background cancels any charge. Its O are matched to the perfect film's by the least movement, which also names any vacant site, and a distance from the defect is from the nearest of that site and its H. r²SCAN and LAK are meta-GGAs, and HSE06 is a screened hybrid. A shift is a core electron's binding energy, as XPS sees it, less its element's mean in the perfect cell. An initial-state shift has no hole, and is that of the depth of r²SCAN's 1s level, for the metals too. A shift with the hole comes from the cost in total energy of taking an electron from one atom's O 1s, In 3d, Ga 2p or Zn 2p shell and out of the cell, while the valence electrons relax, without spin, and the atoms and the other core electrons are held. That cost less the 1s level's depth is set against its mean over eight O, or two atoms of that metal, drawn at random from the perfect cell, and the difference is added to the initial-state shift. A defect's cell is aligned with the perfect one on the levels of the half of the atoms that lie furthest from the defect. The atoms described are any hydroxyl's O, the nearest metal to any H on metal and, where electrons are trapped, the nearby metal or pair of metals whose spheres gain most s electrons in r²SCAN. Beside an H, those must also match the metals that hold the electrons in our DFT code. If that leaves no O or no metal, the most changed one is added, which is that within 4 Å whose 1s level the defect moves most, up or down. In, Ga and Zn count as bonded to O within 2.65, 2.35 and 2.5 Å, and to H within 2.45, 2.2 and 2.25, and H to O within 1.3. An initial-state shift can have the wrong sign beside a defect: in our first 450 or so defects, r²SCAN's hole added 0.4 to 1.0 eV at a hydroxyl, and took 0.3 to 1.0 eV from a metal with trapped electrons, 0.2 ± 0.1 from a hydride's metal and 0.1 ± 0.2 from an O beside a vacancy. Beside a charged defect that was alone, with no free carriers, the shifts would be roughly 0.2 eV higher for each positive charge and lower for each negative one, which can be 100% of them, and that isn't added. The few drawn atoms leave the zero of the shifts with a hole unsure by about 0.04 eV, or 8% of a shift of 0.5 eV. In five defects' cells, a cutoff of 600 eV or four k-points moved r²SCAN's shifts by at most 0.01 eV, or 2% of their mean size. Between gases, such shifts were within about 5% of those of PySCF with all electrons, though each metal had only two or three gases. No larger cell was tried, and no second code has repeated a film. Against hydroxyls' measured O 1s shifts in eight crystalline hydroxides and oxyhydroxides, r²SCAN's were 14% (0.16 eV) off on average, mostly too small, which passes our bar of 25%. LAK's and HSE06's were 12% off. In amorphous InGaZnO₄, ZnGa₂O₄ and ZnAl₂O₄, seven separations of O 1s from a metal's line, less the same in that metal's own oxide, were 92% (0.23 eV) off in r²SCAN, which misses that bar, though the sources themselves scatter by 0.1 to 0.3 eV. The shifts of metal–metal bonds in GaSe and InSe had the right sign and were 33% too small, but are too few for a test. No shift at a vacancy or a hydride was checked. Sites with no such form, which can be most of them, give no value. Two sites that lead to one form count once, and a quantity is over those that have it in all its methods. The methods share their atoms, so they can agree on a difference that is only the sample's scatter."], "members": [{"member": "cooled at 3 K/ps", "note": "Over 8 values, with a standard error of about 0.02. In 2, the form leaves a lasting rearrangement of the film.", "r²SCAN": 0.16}, {"member": "cooled at 10 K/ps", "note": "Over 15 values, with a standard error of about 0.02. In 2, the form leaves a lasting rearrangement of the film. In 1, the form relaxes to another structure in HSE06.", "r²SCAN": 0.14}, {"member": "cooled at 270 K/ps", "note": "Over 8 values, with a standard error of about 0.04. In 2, the form leaves a lasting rearrangement of the film.", "r²SCAN": 0.15}]}, {"quantity": "the mean over a film of the change from the perfect film in the mean initial-state shift of the O within 4 Å of the defect at charge 0, in eV", "methods_and_checks": ["Plane-wave PAW DFT in VASP 6.6.1, with the potentials In_d, Ga_d_GW, Zn, O and H, at 450 eV, in a periodic amorphous cell of about 72 metal atoms, made self-consistent at the one k-point (¼, ¼, ¼). Each run begins with a rough one in PBEsol, which in a charged cell gives a BRMIX warning, as it starts from neutral atoms. Every run is a single point at a structure that r²SCAN relaxed in our DFT code, in a cell that a learned potential had quenched. A defect's structure is a minimum from a search about one site. It needn't be the lowest there, nor its charge the stable one. The cell has one defect for about 100 O, and a uniform background cancels any charge. Its O are matched to the perfect film's by the least movement, which also names any vacant site, and a distance from the defect is from the nearest of that site and its H. r²SCAN and LAK are meta-GGAs, and HSE06 is a screened hybrid. A shift is a core electron's binding energy, as XPS sees it, less its element's mean in the perfect cell. An initial-state shift has no hole, and is that of the depth of r²SCAN's 1s level, for the metals too. A shift with the hole comes from the cost in total energy of taking an electron from one atom's O 1s, In 3d, Ga 2p or Zn 2p shell and out of the cell, while the valence electrons relax, without spin, and the atoms and the other core electrons are held. That cost less the 1s level's depth is set against its mean over eight O, or two atoms of that metal, drawn at random from the perfect cell, and the difference is added to the initial-state shift. A defect's cell is aligned with the perfect one on the levels of the half of the atoms that lie furthest from the defect. The atoms described are any hydroxyl's O, the nearest metal to any H on metal and, where electrons are trapped, the nearby metal or pair of metals whose spheres gain most s electrons in r²SCAN. Beside an H, those must also match the metals that hold the electrons in our DFT code. If that leaves no O or no metal, the most changed one is added, which is that within 4 Å whose 1s level the defect moves most, up or down. In, Ga and Zn count as bonded to O within 2.65, 2.35 and 2.5 Å, and to H within 2.45, 2.2 and 2.25, and H to O within 1.3. An initial-state shift can have the wrong sign beside a defect: in our first 450 or so defects, r²SCAN's hole added 0.4 to 1.0 eV at a hydroxyl, and took 0.3 to 1.0 eV from a metal with trapped electrons, 0.2 ± 0.1 from a hydride's metal and 0.1 ± 0.2 from an O beside a vacancy. Beside a charged defect that was alone, with no free carriers, the shifts would be roughly 0.2 eV higher for each positive charge and lower for each negative one, which can be 100% of them, and that isn't added. The few drawn atoms leave the zero of the shifts with a hole unsure by about 0.04 eV, or 8% of a shift of 0.5 eV. In five defects' cells, a cutoff of 600 eV or four k-points moved r²SCAN's shifts by at most 0.01 eV, or 2% of their mean size. Between gases, such shifts were within about 5% of those of PySCF with all electrons, though each metal had only two or three gases. No larger cell was tried, and no second code has repeated a film. Against hydroxyls' measured O 1s shifts in eight crystalline hydroxides and oxyhydroxides, r²SCAN's were 14% (0.16 eV) off on average, mostly too small, which passes our bar of 25%. LAK's and HSE06's were 12% off. In amorphous InGaZnO₄, ZnGa₂O₄ and ZnAl₂O₄, seven separations of O 1s from a metal's line, less the same in that metal's own oxide, were 92% (0.23 eV) off in r²SCAN, which misses that bar, though the sources themselves scatter by 0.1 to 0.3 eV. The shifts of metal–metal bonds in GaSe and InSe had the right sign and were 33% too small, but are too few for a test. No shift at a vacancy or a hydride was checked. Sites with no such form, which can be most of them, give no value. Two sites that lead to one form count once, and a quantity is over those that have it in all its methods. The methods share their atoms, so they can agree on a difference that is only the sample's scatter."], "members": [{"member": "cooled at 3 K/ps", "note": "Over 8 values, with a standard error of about 0.04. In 1, the form leaves a lasting rearrangement of the film.", "r²SCAN": 0.0}, {"member": "cooled at 10 K/ps", "note": "Over 15 values, with a standard error of about 0.02. In 6, the form leaves a lasting rearrangement of the film. In 1, the form relaxes to another structure in HSE06.", "r²SCAN": 0.0}, {"member": "cooled at 270 K/ps", "note": "Over 8 values, with a standard error of about 0.03. In 4, the form leaves a lasting rearrangement of the film.", "r²SCAN": -0.04}]}, {"quantity": "the mean over a film of the change from the perfect film in the number of the cell's O other than a hydroxyl's with an initial-state shift of over +0.8 eV at charge +2", "methods_and_checks": ["Plane-wave PAW DFT in VASP 6.6.1, with the potentials In_d, Ga_d_GW, Zn, O and H, at 450 eV, in a periodic amorphous cell of about 72 metal atoms, made self-consistent at the one k-point (¼, ¼, ¼). Each run begins with a rough one in PBEsol, which in a charged cell gives a BRMIX warning, as it starts from neutral atoms. Every run is a single point at a structure that r²SCAN relaxed in our DFT code, in a cell that a learned potential had quenched. A defect's structure is a minimum from a search about one site. It needn't be the lowest there, nor its charge the stable one. The cell has one defect for about 100 O, and a uniform background cancels any charge. Its O are matched to the perfect film's by the least movement, which also names any vacant site, and a distance from the defect is from the nearest of that site and its H. r²SCAN and LAK are meta-GGAs, and HSE06 is a screened hybrid. A shift is a core electron's binding energy, as XPS sees it, less its element's mean in the perfect cell. An initial-state shift has no hole, and is that of the depth of r²SCAN's 1s level, for the metals too. A shift with the hole comes from the cost in total energy of taking an electron from one atom's O 1s, In 3d, Ga 2p or Zn 2p shell and out of the cell, while the valence electrons relax, without spin, and the atoms and the other core electrons are held. That cost less the 1s level's depth is set against its mean over eight O, or two atoms of that metal, drawn at random from the perfect cell, and the difference is added to the initial-state shift. A defect's cell is aligned with the perfect one on the levels of the half of the atoms that lie furthest from the defect. The atoms described are any hydroxyl's O, the nearest metal to any H on metal and, where electrons are trapped, the nearby metal or pair of metals whose spheres gain most s electrons in r²SCAN. Beside an H, those must also match the metals that hold the electrons in our DFT code. If that leaves no O or no metal, the most changed one is added, which is that within 4 Å whose 1s level the defect moves most, up or down. In, Ga and Zn count as bonded to O within 2.65, 2.35 and 2.5 Å, and to H within 2.45, 2.2 and 2.25, and H to O within 1.3. An initial-state shift can have the wrong sign beside a defect: in our first 450 or so defects, r²SCAN's hole added 0.4 to 1.0 eV at a hydroxyl, and took 0.3 to 1.0 eV from a metal with trapped electrons, 0.2 ± 0.1 from a hydride's metal and 0.1 ± 0.2 from an O beside a vacancy. Beside a charged defect that was alone, with no free carriers, the shifts would be roughly 0.2 eV higher for each positive charge and lower for each negative one, which can be 100% of them, and that isn't added. The few drawn atoms leave the zero of the shifts with a hole unsure by about 0.04 eV, or 8% of a shift of 0.5 eV. In five defects' cells, a cutoff of 600 eV or four k-points moved r²SCAN's shifts by at most 0.01 eV, or 2% of their mean size. Between gases, such shifts were within about 5% of those of PySCF with all electrons, though each metal had only two or three gases. No larger cell was tried, and no second code has repeated a film. Against hydroxyls' measured O 1s shifts in eight crystalline hydroxides and oxyhydroxides, r²SCAN's were 14% (0.16 eV) off on average, mostly too small, which passes our bar of 25%. LAK's and HSE06's were 12% off. In amorphous InGaZnO₄, ZnGa₂O₄ and ZnAl₂O₄, seven separations of O 1s from a metal's line, less the same in that metal's own oxide, were 92% (0.23 eV) off in r²SCAN, which misses that bar, though the sources themselves scatter by 0.1 to 0.3 eV. The shifts of metal–metal bonds in GaSe and InSe had the right sign and were 33% too small, but are too few for a test. No shift at a vacancy or a hydride was checked. Sites with no such form, which can be most of them, give no value. Two sites that lead to one form count once, and a quantity is over those that have it in all its methods. The methods share their atoms, so they can agree on a difference that is only the sample's scatter."], "members": [{"member": "cooled at 3 K/ps", "note": "Over 8 values, with a standard error of about 0.53. In 2, the form leaves a lasting rearrangement of the film.", "r²SCAN": 0.25}, {"member": "cooled at 10 K/ps", "note": "Over 15 values, with a standard error of about 0.50. In 2, the form leaves a lasting rearrangement of the film. In 1, the form relaxes to another structure in HSE06.", "r²SCAN": 1.33}, {"member": "cooled at 270 K/ps", "note": "Over 8 values, with a standard error of about 0.65. In 2, the form leaves a lasting rearrangement of the film.", "r²SCAN": 0.62}]}, {"quantity": "the mean over a film of the change from the perfect film in the number of the cell's O with an initial-state shift of over +0.8 eV at charge 0", "methods_and_checks": ["Plane-wave PAW DFT in VASP 6.6.1, with the potentials In_d, Ga_d_GW, Zn, O and H, at 450 eV, in a periodic amorphous cell of about 72 metal atoms, made self-consistent at the one k-point (¼, ¼, ¼). Each run begins with a rough one in PBEsol, which in a charged cell gives a BRMIX warning, as it starts from neutral atoms. Every run is a single point at a structure that r²SCAN relaxed in our DFT code, in a cell that a learned potential had quenched. A defect's structure is a minimum from a search about one site. It needn't be the lowest there, nor its charge the stable one. The cell has one defect for about 100 O, and a uniform background cancels any charge. Its O are matched to the perfect film's by the least movement, which also names any vacant site, and a distance from the defect is from the nearest of that site and its H. r²SCAN and LAK are meta-GGAs, and HSE06 is a screened hybrid. A shift is a core electron's binding energy, as XPS sees it, less its element's mean in the perfect cell. An initial-state shift has no hole, and is that of the depth of r²SCAN's 1s level, for the metals too. A shift with the hole comes from the cost in total energy of taking an electron from one atom's O 1s, In 3d, Ga 2p or Zn 2p shell and out of the cell, while the valence electrons relax, without spin, and the atoms and the other core electrons are held. That cost less the 1s level's depth is set against its mean over eight O, or two atoms of that metal, drawn at random from the perfect cell, and the difference is added to the initial-state shift. A defect's cell is aligned with the perfect one on the levels of the half of the atoms that lie furthest from the defect. The atoms described are any hydroxyl's O, the nearest metal to any H on metal and, where electrons are trapped, the nearby metal or pair of metals whose spheres gain most s electrons in r²SCAN. Beside an H, those must also match the metals that hold the electrons in our DFT code. If that leaves no O or no metal, the most changed one is added, which is that within 4 Å whose 1s level the defect moves most, up or down. In, Ga and Zn count as bonded to O within 2.65, 2.35 and 2.5 Å, and to H within 2.45, 2.2 and 2.25, and H to O within 1.3. An initial-state shift can have the wrong sign beside a defect: in our first 450 or so defects, r²SCAN's hole added 0.4 to 1.0 eV at a hydroxyl, and took 0.3 to 1.0 eV from a metal with trapped electrons, 0.2 ± 0.1 from a hydride's metal and 0.1 ± 0.2 from an O beside a vacancy. Beside a charged defect that was alone, with no free carriers, the shifts would be roughly 0.2 eV higher for each positive charge and lower for each negative one, which can be 100% of them, and that isn't added. The few drawn atoms leave the zero of the shifts with a hole unsure by about 0.04 eV, or 8% of a shift of 0.5 eV. In five defects' cells, a cutoff of 600 eV or four k-points moved r²SCAN's shifts by at most 0.01 eV, or 2% of their mean size. Between gases, such shifts were within about 5% of those of PySCF with all electrons, though each metal had only two or three gases. No larger cell was tried, and no second code has repeated a film. Against hydroxyls' measured O 1s shifts in eight crystalline hydroxides and oxyhydroxides, r²SCAN's were 14% (0.16 eV) off on average, mostly too small, which passes our bar of 25%. LAK's and HSE06's were 12% off. In amorphous InGaZnO₄, ZnGa₂O₄ and ZnAl₂O₄, seven separations of O 1s from a metal's line, less the same in that metal's own oxide, were 92% (0.23 eV) off in r²SCAN, which misses that bar, though the sources themselves scatter by 0.1 to 0.3 eV. The shifts of metal–metal bonds in GaSe and InSe had the right sign and were 33% too small, but are too few for a test. No shift at a vacancy or a hydride was checked. Sites with no such form, which can be most of them, give no value. Two sites that lead to one form count once, and a quantity is over those that have it in all its methods. The methods share their atoms, so they can agree on a difference that is only the sample's scatter."], "members": [{"member": "cooled at 3 K/ps", "note": "Over 8 values, with a standard error of about 0.25. In 1, the form leaves a lasting rearrangement of the film.", "r²SCAN": -0.25}, {"member": "cooled at 10 K/ps", "note": "Over 15 values, with a standard error of about 0.19. In 6, the form leaves a lasting rearrangement of the film. In 1, the form relaxes to another structure in HSE06.", "r²SCAN": 0.33}, {"member": "cooled at 270 K/ps", "note": "Over 8 values, with a standard error of about 0.55. In 4, the form leaves a lasting rearrangement of the film.", "r²SCAN": -1.12}]}]}